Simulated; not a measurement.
{"formula": "ErCuSn", "space_group": "P6_3/mmc", "property": "surface energy and work function", "of": {"face": "(1 1 -2 1)", "terminations": ["Er, with CuSn at 0.53 Å beneath it as cut", "CuSn, with Er at 0.53 Å beneath it as cut"]}, "method": {"name": "r²SCAN on a slab", "program": "our DFT code", "known_error": "In our r²SCAN tests, work functions were 0.2 eV too low on average and up to 0.7 (37 faces of 16 crystals), and five elements' mean surface energies within 21% of measurement; compounds' are untested."}, "notes": ["The surface stress is rough: in our test on one face of a metal, it went from 0.8 to 1.9 N/m with the mesh and the thickness.", "The cut breaks 15.2 Er–Cu (3.16 Å), 15.2 Er–Sn (3.16 Å), 6.7 Cu–Sn (2.57 Å) and 1.7 Er–Er (3.68 Å) bonds per nm², for the two new faces together.", "The slab's two sides differ, so its energy and stress are their means, and any pair of numbers is in the order of the terminations.", "The slab is bare and stoichiometric. A learned potential (PET-OMat) chose its cut and starting positions, from which r²SCAN relaxed it, with its middle held. A reconstruction may have been missed, and no other thickness was tried.", "The values leave out spin–orbit coupling.", "The remaining notes are on the crystal's structure and ground state.", "A real form can lie above another if it is made at high pressure or temperature. DFT can also misrank two forms, as r²SCAN puts rutile above anatase, and hcp Co above bcc.", "Er is calculated as trivalent, with its 4f electrons held in the core, so their moment and levels are left out. Its PAW file is pslibrary's, regenerated with an added f projector that was set by agreement with VASP.", "The ground state's values with spin–orbit coupling are our DFT code's without it, plus the changes that VASP finds in r²SCAN, since our DFT code can't add it with our PAW files that hold 4f electrons in the core."], "caution": "Some of these results are doubtful; see the notes after them.", "values": {"mean_surface_energy_J_per_m2": 1.41, "work_function_eV": [3.4, 4.31], "mean_tensile_surface_stress_averaged_over_directions_N_per_m": 1.1, "outer_atoms_move_out_from_slab_middle_A": [{"Er": -0.28}, {"Cu": -0.4, "Sn": 0.1}]}, "structure": {"cell": {"a": 4.456, "c": 7.363}, "sites": [["Er", "2a", 0, 0, 0], ["Cu", "2c", "1/3", "2/3", 0.25], ["Sn", "2d", "1/3", "2/3", 0.75]], "relaxed_in": "r²SCAN", "starting_structure": "a calculated one from the Materials Project", "slab": {"atoms": 30, "thickness_A": 10.7, "surface_cell": {"a": 7.72, "b": 8.61, "gamma": 63.4}}}, "ground_state": {"method": "r²SCAN", "program": "our DFT code", "energy_above_hull_meV_per_atom": 80, "magnetic_order_without_4f_moments": "none"}, "notes_on_the_results": {"notes": ["Relaxing forms new Cu–Sn bonds of 2.69 Å in place of severed ones.", "Relaxed in a learned potential, the crystal itself gains a little by distorting, which may have lowered this surface energy by up to 0.13 J/m².", "Another cut of this face, which the learned potential puts about as low or lower, wasn't calculated to the end or failed a check.", "The remaining notes are on the crystal's structure and ground state.", "The crystal lies 80 meV per atom above another structure of this formula, one built by analogy with a form of ErAuSn, in space group F-43m."]}, "run_times": {"this_property": ["The learned potential PET-OMat, first guess at the structure, which DFT may not use (6 atoms): 7 s on 4 vCPUs (AMD EPYC).", "The learned potential PET-OMat, screening and relaxations of candidate slabs, 4 runs (at most 112 atoms): from 71 s (1 face) to 5.8 min (13 faces) on 16 vCPUs (AMD EPYC), summing to 11 min.", "Our DFT code, r²SCAN relaxation in a fixed cell, 7 runs (cell with vacuum): from 69 s (42 atoms, 20 k-points, 6 steps) to 4.6 min (60 atoms, 15 k-points, 8 steps) on 16 vCPUs (AMD EPYC), summing to 19 min.", "Our DFT code, r²SCAN single point, 11 runs: from 35 s (6 atoms, 1,519 k-points) to 6.7 min (60 atoms, 28 k-points, cell with vacuum) on 16 vCPUs, summing to 27 min.", "Our DFT code, r²SCAN single point (6 atoms, 1,820 k-points): 2.1 min on 4 vCPUs (Intel Xeon).", "Together these used 15 vCPU-hours.", "These runs were for 7 cuts of its faces together."]}}